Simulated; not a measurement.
{"reaction": "[Co(HO₂)(H₂O₂)(O₂)(H₂O)₃] + e⁻ ⇌ [Co(HO₂)₃(H₂O)₃]⁻", "what": "Reduction of Co(III) with 3 × peroxide, at a net charge of 0, to Co(II), with no proton", "ligand": {"name": "peroxide", "as_a_neutral_molecule": "H₂O₂", "SMILES_without_its_movable_protons,_and_with_its_donors_numbered": "[O-:1][O-:2]"}, "about": "An equilibrium in water at 25 °C and infinite dilution, of the sort that decides what wet etches, cleans and polishes dissolve and keep in solution. A complex here has one central atom, and is given in its lowest form found, with whatever number of bound waters that has. Ions and ligands are crossed to fill series, so many of these species would really precipitate, polymerise or react further, or form too slowly to be seen, and none of that is considered.", "series": ["Reduction of M(III) with 3 × peroxide, at a net charge of 0, to M(II), with no proton", "Reduction of Co(III) with 3 × L, at a net charge of 0, to Co(II), with no proton", "Reduction of Co(III) with n × peroxide, at a net charge of +3 − n, to Co(II), with no proton", "Reduction of Co(III) with 3 × peroxide, at a net charge of q, to Co(II), with no proton"], "method": {"solvent": "There are two models of the water, both inside a continuum. The fuller one gives each solute 12 explicit outer waters, beyond any that are bound to its centre. The other has no outer waters. The continuum has no hydrogen bonds, and hydrates small or highly charged ions too weakly, so without outer waters a reaction that neutralises charge is often too favourable by many powers of ten.", "structures": "The learned potential OrbMol-v2, with a cheap continuum and corrections from DFT, searched the number of bound waters, the donors, the protons' places, the shape and the conformation. The lowest forms were then relaxed in B3LYP-D4 by PySCF, in C-PCM water with SMD's radii, with def2-SVP on H to F, def2-TZVP on heavier atoms (less the main groups' f functions), and diffuse functions on N, chalcogens and halogens. They were ranked by their free energy in ωB97M-V, the main method, less 8 kJ/mol for each bound water, which is our estimate of its gain from outer waters. The lowest was given outer waters, as were any close second and any likely form with one or two more bound waters, which may last only among outer ones. The lowest of those was then taken, by that method and the potential's vibrations, or by DFT's own where those were in doubt. It's used in every method. The model with no outer waters uses the form from which that cluster was begun, which needn't be its own lowest. Except under its clusters, a species is described below as it is with no outer waters.", "outer_waters": "The learned potential searched about 250 arrangements of the outer waters on that form, and B3LYP-D4 relaxed the whole of the likeliest cluster in which the solute keeps its protons and ligands. Its vibrations are from one-sided differences of DFT's forces, less the potential's estimate of their anharmonic error. A solute X has the chemical potential of X(H₂O)₁₂, less that of (H₂O)₁₂ at a twelfth of the liquid's concentration. One minimum so stands for the liquid's many arrangements. Bound waters may come off as it relaxes, which leaves more than 12 outer ones, and those further ones are subtracted at water's own chemical potential. The solute's conformation isn't searched again among the waters, so it may keep an inner hydrogen bond that they would really open. A free ligand, or an ion with only water's ligands, usually has the mean of two or three independent searches. Any CCSD(T) value with outer waters is ωB97M-V's, plus what CCSD(T) changes in the reaction without them, in which each proton is for this counted as H₃O⁺ less H₂O. There is none if a species has another form among the waters.", "free_energies": "All methods share the terms for nuclear motion: a rigid rotor with B3LYP-D4's unscaled harmonic vibrations, from differences of its forces, with Grimme's free-rotor entropy for modes under about 100 cm⁻¹. Small imaginary wavenumbers, which waters' nearly free turns often give, count as real. The terms include the spin's multiplicity and the symmetry number, which for a complex and its clusters is that of its donors on the nearest ideal polyhedron, halved if it's chiral and its ligand isn't. A linear complex has the whole molecule's, if that is larger. Other forms, conformers and orbital degeneracy aren't counted. Solutes are at 1 mol/L, and water is the pure liquid.", "stand_ins": "So it searched again, with a closed-shell element standing in for the centre, for the forms of [Co(HO₂)(H₂O₂)(O₂)(H₂O)₃], and for the forms and outer waters of [Co(HO₂)₃(H₂O)₃]⁻. DFT relaxed both results with the real element, and the second was taken if it was clearly lower or a new form.", "energies": "Final energies are single points by PySCF, in the def2-TZVPD basis with density fitting, in SMD's continuum of water at 25 °C, with SMD18's radii for Br and I and at least 2 Å for each metal. Elements past Kr have def2's scalar-relativistic core potentials, and there is no other relativity, no spin–orbit coupling and no counterpoise correction. The second continuum is C-PCM, with 1.2 times the van der Waals radii (1.32 Å for H, and at least 2.4 Å for metals) and no surface tensions. The values in a vacuum are on the same structures. There most ions with two or more negative charges don't bind their last electrons, which only the basis holds in. Open shells are unrestricted. Several fillings of the centre's open shell were tried where its levels lie close.", "water": "With outer waters, a water molecule's chemical potential is the step from (H₂O)₁₂ to (H₂O)₁₃, by the means of about 16 searches of each. Without them, it's that of one molecule in the continuum, at 55.34 mol/L.", "protons": "With outer waters, the proton's chemical potential is calculated, as the step from (H₂O)₁₂ to H⁺(H₂O)₁₂. Without them it isn't calculated: its hydration free energy is −1112.5 kJ/mol, which Tissandier and colleagues derived from measurements (as given by Kelly, Cramer and Truhlar, J. Phys. Chem. B 111, 408).", "electrons": "The electron is at the standard hydrogen electrode, with H₂ gas at 1 bar calculated in the same method.", "properties": "Charges, spins and Wiberg's bond orders are of ωB97M-V's orbitals in SMD, in intrinsic atomic orbitals that are built on the free atoms' Hartree–Fock orbitals. The frontier levels are that calculation's too, where the lowest empty one is often a diffuse state, and the dipole is about the centre of mass.", "tests": "Of 464 species that were searched again with twice the starts, 13 came out over 14 kJ/mol lower with outer waters, which is 2.5 powers of ten in a constant, and 13 as much higher. The largest fall was 25 kJ/mol. Of 925 searches of outer waters on ions that had several, 1 ended over 25 kJ/mol above their middle one, or the lower of two. Such a stray is left out, but wouldn't be noticed in a complex with a ligand, which nearly always has only one. In 189 reactions with no outer waters, ωB97M-V/def2-QZVPPD was 2.9 kJ/mol from the main method on average (4.2% of their free energies' mean size). In 189 reactions with no outer waters, ωB97M-V by Psi4 was 0.9 kJ/mol from the main method on average (1.3% of their free energies' mean size).", "runs": "The runs below include those on rival forms, whose warnings needn't apply to the forms that are used."}, "doubts": ["Some of these results are doubtful; see the notes after them."], "results": [{"model": "with 12 outer waters", "equation": "[Co(HO₂)(H₂O₂)(O₂)(H₂O)₃] + e⁻ ⇌ [Co(HO₂)₃(H₂O)₃]⁻", "known_error": "Against 76 potentials that were measured, or follow from measured constants, ωB97M-V's values with 12 outer waters were 0.20 V off on average (34% of their mean size), with a mean error of +0.12. The other methods' average misses were: PBE0-D3(BJ) 0.19, r²SCAN-D4 0.31, CCSD(T) 0.08 (on 12). Between like-charged cases that differ only in the ion or the ligand, the 104 changes were off by 35% of their measured mean size, and 96% of the 83 of 0.2 V or more had the right sign. Within one oxidation state, the 46 changes were off by 14% of their measured mean size, and 100% of the 35 of 0.2 V or more had the right sign. The check of ωB97M-V, whose marks were 0.3 V, 50% and 85%, was passed. For the 5 with this case's charges, the mean error was +0.05, with a standard deviation of 0.33. For the 7 with this ion, the mean error was +0.07, with a standard deviation of 0.13. Too few have this ligand to give an error for those.", "scatter": "Independent searches of one solute's outer waters scatter by about 6 kJ/mol, which here is a standard deviation of about 0.08 in the value.", "standard potential against the hydrogen electrode, in V": {"ωB97M-V": 0.74, "PBE0-D3(BJ)": 0.71, "r²SCAN-D4": 0.77}, "agreement": "The 3 methods agree in sign, and span 0.06, or 8% of ωB97M-V's value. They share the structures and the model of the water, whose errors aren't in that spread."}, {"model": "with no outer waters", "equation": "[Co(HO₂)(H₂O₂)(O₂)(H₂O)₃] + e⁻ ⇌ [Co(HO₂)₃(H₂O)₃]⁻", "known_error": "Against 76 potentials that were measured, or follow from measured constants, ωB97M-V's values with no outer waters were 0.47 V off on average (83% of their mean size), with a mean error of +0.43. The other methods' average misses were: PBE0-D3(BJ) 0.36, r²SCAN-D4 0.27, LC-ωPBE-D3(BJ) 0.44, CCSD(T) 0.29 (on 12). Between like-charged cases that differ only in the ion or the ligand, the 104 changes were off by 29% of their measured mean size, and 99% of the 83 of 0.2 V or more had the right sign. Within one oxidation state, the 46 changes were off by 18% of their measured mean size, and 100% of the 35 of 0.2 V or more had the right sign. The check of ωB97M-V, whose marks were 0.3 V, 50% and 85%, was missed. For the 5 with this case's charges, the mean error was +0.32, with a standard deviation of 0.23. For the 7 with this ion, the mean error was +0.54, with a standard deviation of 0.31. Too few have this ligand to give an error for those.", "standard potential against the hydrogen electrode, in V": {"ωB97M-V": 0.31, "PBE0-D3(BJ)": 0.01, "r²SCAN-D4": 0.09, "LC-ωPBE-D3(BJ)": 0.01}, "agreement": "The 4 methods agree in sign, and span 0.30, or 97% of ωB97M-V's value. They share the structures and the model of the water, whose errors aren't in that spread.", "in_another_continuum": {"ωB97M-V in C-PCM": 0.18}}], "free_energy's_parts_kJ_per_mol, with H₂ as the reductant": {"ωB97M-V energy in a vacuum": 1269.2, "ωB97M-V SMD solvation": -173.2, "the protons' cited hydration": -1112.5, "B3LYP-D4 nuclear motion, with spin and symmetry": -13.7, "total with no outer waters": -30.2, "ωB97M-V change to the model with outer waters": -41.2, "total with 12 outer waters": -71.4}, "second_search": {"about": "The species were searched again, with twice the starts and other random numbers, and their outer waters once more. The record's other values are the first search's.", "equation": "[Co(HO₂)(H₂O₂)(O₂)(H₂O)₃] + e⁻ ⇌ [Co(HO₂)₃(H₂O)₃]⁻", "ωB97M-V's standard potential against the hydrogen electrode, in V": {"with 12 outer waters": 0.78, "with no outer waters": 0.34}, "ωB97M-V_free_energy_above_the_first_search's_form_with_no_outer_waters_kJ_per_mol": {"[Co(HO₂)(H₂O₂)(O₂)(H₂O)₃]": -1.9, "[Co(HO₂)₃(H₂O)₃]⁻": -4.4}}, "species": [{"species": "[Co(HO₂)(H₂O₂)(O₂)(H₂O)₃]", "spin": "quintet", "spins_tried": ["singlet", "quintet"], "ωB97M-V_⟨S²⟩": 6.01, "coordination_number": 6, "shape": "octahedral", "opposite_each_other": ["H₂O and O of HO₂", "H₂O and O of O₂", "H₂O and OH of H₂O₂"], "bonds_to_the_centre": [{"donor": "O of HO₂", "B3LYP-D4_lengths_Å": [1.982], "ωB97M-V_bond_orders": [0.29]}, {"donor": "O of O₂", "B3LYP-D4_lengths_Å": [2.069], "ωB97M-V_bond_orders": [0.22]}, {"donor": "OH of H₂O₂", "B3LYP-D4_lengths_Å": [2.31], "ωB97M-V_bond_orders": [0.1]}, {"donor": "H₂O", "B3LYP-D4_lengths_Å": [2.126, 2.143, 2.176], "ωB97M-V_bond_orders": [0.16, 0.15, 0.14]}], "ωB97M-V_charges_e": {"Co": 1.38, "O₂": -0.78, "HO₂": -0.66, "H₂O₂": -0.06, "H₂O, on average": 0.04}, "ωB97M-V_spin_on_the_centre": 2.76, "the_ligands'_movable_protons_are_on": {"O": 2, "O, bound to the centre": 1}, "most_positive_proton": {"on": "O", "ωB97M-V_charge_e": 0.434, "B3LYP-D4_bond_length_Å": 0.971}, "ωB97M-V_levels_eV": {"highest filled": -8.727, "lowest empty": 0.123}, "ωB97M-V_dipole_D": 12.41, "ωB97M-V_SMD_solvation_energy_kJ_per_mol": -184.2, "B3LYP-D4_zero_point_energy_kJ_per_mol": 327.3, "symmetry_number": 0.5, "searched": {"relaxations by the learned potential": 1760, "constitutions ranked by DFT": 212, "forms that DFT began to relax": 45}, "other_forms": [{"form": "[Co(HO₂)₃(H₂O)₃]", "spin": "singlet", "shape": "octahedral", "donors": {"O of HO₂": 3, "H₂O": 3}, "the_ligands'_movable_protons_are_on": {"O": 3}, "free_energy_above_it_with_no_outer_waters_kJ_per_mol": {"ωB97M-V": 35.1, "PBE0-D3(BJ)": 54.5, "r²SCAN-D4": -36.0, "LC-ωPBE-D3(BJ)": 42.2}}], "B3LYP-D4_harmonic_wavenumbers_cm⁻¹": "47 61 77 80 93 112 122 131 154 160 168 187 197 214 234 256 272 288 302 318 339 358 368 395 397 407 508 524 551 560 767 877 910 918 947 1211 1308 1336 1574 1575 1576 1587 2920 3204 3509 3703 3734 3751 3799 3802 3827", "B3LYP-D4_atoms_Å": "Co 0.000 0.000 0.000; O -1.385 1.498 -0.348; O -1.679 1.710 -1.620; O -0.455 -0.235 1.915; O 0.629 -0.857 2.668; O -1.724 -1.510 -0.291; O -2.260 -1.828 1.012; O 0.165 -0.069 -2.135; O 1.456 -1.602 0.220; O 1.644 1.334 0.194; H 0.153 -1.439 3.286; H -1.335 -2.357 -0.577; H -1.613 -1.295 1.583; H -0.097 -0.905 -2.551; H -0.584 0.570 -2.299; H 1.396 -1.686 1.199; H 1.155 -2.453 -0.134; H 2.508 0.956 -0.035; H 1.573 2.153 -0.323", "forms_compared_with_outer_waters": {"about": "Each is from its own search, and as DFT left it. Their free energies are by ωB97M-V and the learned potential's vibrations, and are unsure by about 10 kJ/mol. ", "forms": [{"form": "[Co(HO₂)(H₂O₂)(O₂)(H₂O)₃]", "spin": "quintet", "shape": "octahedral", "donors": {"O of O₂": 1, "O of HO₂": 1, "OH of H₂O₂": 1, "H₂O": 3}, "the_ligands'_movable_protons_are_on": {"O": 2, "O, bound to the centre": 1}, "free_energy_kJ_per_mol": 0}, {"form": "[Co(HO₂)₃(H₂O)₃]", "spin": "singlet", "shape": "octahedral", "donors": {"O of HO₂": 3, "H₂O": 3}, "the_ligands'_movable_protons_are_on": {"O": 3}, "free_energy_kJ_per_mol": 16}]}, "its_clusters_with_outer_waters": [{"hydrogen_bonds_given_to_the_outer_waters": 6, "hydrogen_bonds_taken_from_them": 6, "ωB97M-V_charge_on_them_e": 0.12, "B3LYP-D4_bonds_to_the_centre_Å": {"O of HO₂": [1.997], "O of O₂": [2.077], "OH of H₂O₂": [2.327], "H₂O": [2.124, 2.16, 2.183]}, "ωB97M-V_chemical_potential_less_that_with_no_outer_waters_kJ_per_mol": -9.8}], "the_first_cluster's_B3LYP-D4_atoms_Å": "Co 0.000 0.000 0.000; O -1.270 1.643 0.037; O -1.492 2.172 -1.154; O 0.293 -0.141 1.971; O 1.557 -0.761 2.323; O -1.805 -1.385 0.488; O -1.671 -1.774 1.872; O -0.624 -0.178 -2.060; O 1.240 -1.786 -0.194; O 1.677 1.141 -0.631; H 1.321 -1.346 3.101; H -1.551 -2.224 0.005; H -0.857 -1.216 2.119; H -1.448 -0.726 -2.158; H -0.953 0.755 -2.114; H 1.576 -1.816 0.725; H 0.642 -2.561 -0.299; H 2.421 1.083 0.020; H 2.000 0.752 -1.476; O -3.250 0.048 3.390; H -2.870 -0.707 2.897; H -2.448 0.553 3.666; O -0.850 1.383 3.871; H -0.431 1.202 4.725; H -0.338 0.845 3.209; O -0.824 -3.525 -0.738; H -0.994 -4.411 -0.384; H -0.745 -3.618 -1.726; O -3.817 1.554 1.129; H -2.892 1.706 0.836; H -3.714 1.018 1.952; O -4.729 0.210 -1.067; H -5.576 -0.201 -0.839; H -4.420 0.652 -0.233; O 1.939 -0.069 -3.116; H 2.391 -0.926 -3.095; H 0.998 -0.275 -2.923; O 3.474 0.954 1.401; H 2.896 0.309 1.871; H 4.288 0.467 1.204; O -2.214 -2.151 -4.813; H -2.662 -1.840 -3.991; H -2.887 -2.653 -5.297; O -3.001 -1.460 -2.296; H -3.003 -2.290 -1.794; H -3.653 -0.867 -1.833; O -0.395 -4.175 2.514; H 0.232 -4.427 1.818; H -0.908 -3.431 2.129; O -0.409 -3.668 -3.392; H -1.057 -3.189 -3.966; H -0.376 -4.571 -3.742; O 0.911 -2.471 4.254; H 0.446 -3.150 3.705; H 0.238 -2.140 4.869"}, {"species": "[Co(HO₂)₃(H₂O)₃]⁻", "spin": "quartet", "spins_tried": ["quartet"], "ωB97M-V_⟨S²⟩": 3.757, "coordination_number": 6, "shape": "octahedral", "opposite_each_other": ["H₂O and H₂O", "H₂O and O of HO₂", "O of HO₂ and O of HO₂"], "bonds_to_the_centre": [{"donor": "O of HO₂", "B3LYP-D4_lengths_Å": [1.986, 1.999, 2.099], "ωB97M-V_bond_orders": [0.28, 0.28, 0.21]}, {"donor": "H₂O", "B3LYP-D4_lengths_Å": [2.251, 2.264, 2.269], "ωB97M-V_bond_orders": [0.12, 0.11, 0.11]}], "ωB97M-V_charges_e": {"Co": 1.35, "HO₂, on average": -0.8, "H₂O, on average": 0.02}, "ωB97M-V_spin_on_the_centre": 2.73, "the_ligands'_movable_protons_are_on": {"O": 3}, "most_positive_proton": {"on": "O", "ωB97M-V_charge_e": 0.42, "B3LYP-D4_bond_length_Å": 0.969}, "ωB97M-V_levels_eV": {"highest filled": -8.178, "lowest empty": 0.827}, "ωB97M-V_dipole_D": 6.28, "ωB97M-V_SMD_solvation_energy_kJ_per_mol": -357.4, "B3LYP-D4_zero_point_energy_kJ_per_mol": 324.7, "symmetry_number": 2, "searched": {"relaxations by the learned potential": 1540, "constitutions ranked by DFT": 144, "forms that DFT began to relax": 37}, "other_forms": [{"form": "[Co(HO₂)₃(H₂O)₂]⁻", "spin": "quartet", "shape": "trigonal bipyramidal", "donors": {"O of HO₂": 3, "H₂O": 2}, "the_ligands'_movable_protons_are_on": {"O": 3}, "free_energy_above_it_with_no_outer_waters_kJ_per_mol": {"ωB97M-V": -11.3, "PBE0-D3(BJ)": -22.7, "r²SCAN-D4": -25.4, "LC-ωPBE-D3(BJ)": -25.8}}, {"form": "[Co(HO₂)₃(H₂O)]⁻", "spin": "quartet", "shape": "tetrahedral", "donors": {"O of HO₂": 3, "H₂O": 1}, "the_ligands'_movable_protons_are_on": {"O": 3}, "free_energy_above_it_with_no_outer_waters_kJ_per_mol": {"ωB97M-V": -8.4, "PBE0-D3(BJ)": -23.1, "r²SCAN-D4": -18.9, "LC-ωPBE-D3(BJ)": -30.1}}], "B3LYP-D4_harmonic_wavenumbers_cm⁻¹": "51 66 80 93 103 124 139 156 164 180 193 199 205 229 232 247 266 273 302 308 324 339 392 399 418 423 459 471 486 638 747 790 866 870 886 908 1274 1304 1416 1575 1581 1583 3193 3407 3502 3576 3672 3745 3810 3811 3811", "B3LYP-D4_atoms_Å": "Co 0.000 0.000 0.000; O -1.778 -0.471 -0.748; O -2.031 0.306 -1.973; O 0.700 -1.933 0.425; O 1.470 -2.447 -0.715; O 1.964 -0.216 1.973; O 1.644 0.721 0.879; O 0.852 -0.209 -2.073; O -0.624 2.115 -0.512; O -0.812 -0.019 2.119; H 1.593 0.381 -2.279; H -1.254 1.819 -1.207; H 0.073 -0.105 2.531; H 0.935 -3.204 -1.010; H -1.274 0.056 -2.536; H 1.715 -1.075 1.528; H 0.058 2.618 -0.983; H 1.254 -1.084 -1.852; H -1.274 -0.841 2.341", "forms_compared_with_outer_waters": {"about": "Each is from its own search, and as DFT left it. Their free energies are by ωB97M-V and the learned potential's vibrations, and are unsure by about 10 kJ/mol. ", "forms": [{"form": "[Co(HO₂)₃(H₂O)₃]⁻", "spin": "quartet", "shape": "octahedral", "donors": {"O of HO₂": 3, "H₂O": 3}, "the_ligands'_movable_protons_are_on": {"O": 3}, "free_energy_kJ_per_mol": 0}, {"form": "[Co(HO₂)₃(H₂O)₂]⁻", "spin": "quartet", "shape": "trigonal bipyramidal", "donors": {"O of HO₂": 3, "H₂O": 2}, "the_ligands'_movable_protons_are_on": {"O": 3}, "free_energy_kJ_per_mol": 2}]}, "its_clusters_with_outer_waters": [{"hydrogen_bonds_given_to_the_outer_waters": 5, "hydrogen_bonds_taken_from_them": 8, "ωB97M-V_charge_on_them_e": -0.34, "B3LYP-D4_bonds_to_the_centre_Å": {"O of HO₂": [2.06, 2.06, 2.077], "H₂O": [2.171, 2.201, 2.235]}, "ωB97M-V_chemical_potential_less_that_with_no_outer_waters_kJ_per_mol": -58.0}], "the_first_cluster's_B3LYP-D4_atoms_Å": "Co 0.000 0.000 0.000; O -1.808 -0.205 -0.964; O -1.803 0.538 -2.224; O 0.251 -2.046 0.258; O 0.599 -2.713 -0.994; O 1.718 0.069 2.427; O 1.687 0.551 1.046; O 0.872 -0.201 -2.011; O -0.321 2.142 -0.548; O -0.922 0.172 1.957; H 1.719 0.271 -2.204; H -0.940 2.019 -1.294; H -0.127 0.020 2.510; H -0.293 -2.841 -1.414; H -0.922 0.294 -2.583; H 1.969 -0.885 2.325; H 0.478 2.613 -0.910; H 1.066 -1.161 -1.972; H -1.621 -0.473 2.225; O 2.047 3.112 1.547; H 2.849 3.180 2.085; H 1.922 2.128 1.372; O 1.943 3.434 -1.213; H 2.167 3.437 -0.254; H 2.485 2.713 -1.607; O -3.914 0.512 0.544; H -3.133 0.319 -0.044; H -3.638 1.262 1.115; O 3.990 -0.104 -0.104; H 3.139 0.131 0.373; H 3.881 -1.055 -0.325; O 3.458 -2.845 -0.558; H 3.205 -2.914 0.389; H 2.588 -2.849 -1.000; O 2.178 -2.564 1.892; H 1.920 -3.224 2.552; H 1.379 -2.449 1.272; O -3.236 2.579 2.376; H -3.140 2.086 3.204; H -2.341 2.962 2.209; O -1.892 -3.463 0.972; H -2.301 -3.522 0.091; H -1.060 -2.940 0.779; O -0.831 3.707 1.619; H -0.757 3.179 0.788; H 0.067 3.628 1.990; O 3.192 1.199 -2.274; H 3.799 1.145 -3.027; H 3.631 0.716 -1.514; O -3.098 -1.433 2.383; H -2.766 -2.205 1.862; H -3.523 -0.836 1.724; O -1.986 -2.681 -1.819; H -1.988 -1.721 -1.509; H -2.204 -2.657 -2.762"}], "notes_on_the_results": {"doubts": ["[Co(HO₂)(H₂O₂)(O₂)(H₂O)₃]: Its O₂ has a spin population of 1.1 in ωB97M-V, and so is largely a radical. The centre's oxidation state is only formal.", "[Co(HO₂)(H₂O₂)(O₂)(H₂O)₃]: In a cluster with outer waters: Its O₂ has a spin population of 1.0 in ωB97M-V, and so is largely a radical. The centre's oxidation state is only formal."]}, "run_times": ["a search by a learned potential (OrbMol-v2, with a cheap continuum), with single points by B3LYP-D4 in C-PCM water in PySCF, 10 runs (19 to 22 atoms): 411 to 2,628 s each on 16 vCPUs (AMD EPYC, Intel Xeon).", "relaxation of the likeliest forms by B3LYP-D4 in C-PCM water, in PySCF, 25 runs (16 to 19 atoms): 275 to 2,497 s each on 8 vCPUs (AMD EPYC, Intel Xeon).", "a search by a learned potential (OrbMol-v2, with a cheap continuum), with single points and forces by B3LYP-D4 in C-PCM water in PySCF, 12 runs (19 to 22 atoms): 437 to 1,908 s each on 16 vCPUs (AMD EPYC, Intel Xeon).", "a search by a learned potential (OrbMol-v2, with a cheap continuum and a closed-shell stand-in for the centre), with single points and forces by B3LYP-D4 in C-PCM water in PySCF, 6 runs (19 atoms): 387 to 1,008 s each on 16 vCPUs (AMD EPYC, Intel Xeon).", "a search by a learned potential (OrbMol-v2, with a cheap continuum), with single points by B3LYP-D4 in C-PCM water in PySCF (3 atoms): 18 s on 8 vCPUs (AMD EPYC).", "relaxation of the likeliest forms by B3LYP-D4 in C-PCM water, in PySCF (3 atoms): 17 s on 4 vCPUs (AMD EPYC).", "vibrations by B3LYP-D4 in C-PCM water, in PySCF, 2 runs (2 to 3 atoms): 5 to 7 s each on 4 vCPUs (AMD EPYC).", "def2-TZVPD single points in PySCF, in four functionals in SMD water, and in ωB97M-V also in C-PCM and a vacuum, 54 runs (2 to 19 atoms): 5 to 1,346 s each on 4 vCPUs (AMD EPYC, Intel Xeon).", "vibrations by B3LYP-D4 in C-PCM water, in PySCF, 11 runs (13 to 19 atoms): 201 to 682 s each on 16 vCPUs (AMD EPYC, Intel Xeon).", "a search of outer waters by a learned potential (OrbMol-v2, with a cheap continuum), 8 runs (52 to 55 atoms): 536 to 1,512 s each on 32 vCPUs (AMD EPYC, Intel Xeon).", "relaxation with outer waters by B3LYP-D4 in C-PCM water, in PySCF, 12 runs (52 to 55 atoms): 898 to 4,405 s each on 16 vCPUs (AMD EPYC, Intel Xeon).", "def2-TZVPD single points in PySCF, in three functionals in SMD water, 6 runs (55 atoms): 933 to 1,742 s each on 32 vCPUs (AMD EPYC, Intel Xeon).", "vibrations with outer waters by B3LYP-D4 in C-PCM water, in PySCF, 16 runs (55 atoms): 1,504 to 2,474 s each on 32 vCPUs (AMD EPYC, Intel Xeon).", "a search by a learned potential (OrbMol-v2, with a cheap continuum and a closed-shell stand-in for the centre), with single points by B3LYP-D4 in C-PCM water in PySCF, 2 runs (19 atoms): 361 to 440 s each on 16 vCPUs (AMD EPYC, Intel Xeon).", "a search of outer waters by a learned potential (OrbMol-v2, with a cheap continuum), with a closed-shell stand-in for the centre, 4 runs (52 to 55 atoms): 864 to 1,398 s each on 32 vCPUs (AMD EPYC, Intel Xeon).", "def2-TZVPD single points in PySCF, in three functionals in SMD water, 2 runs (52 atoms): 2,028 to 2,222 s each on 16 vCPUs (AMD EPYC, Intel Xeon).", "relaxation of the likeliest forms by B3LYP-D4 in C-PCM water, in PySCF (22 atoms): 1,633 s on 16 vCPUs (AMD EPYC).", "relaxation by B3LYP-D4 in C-PCM water, in PySCF (2 atoms): 17 s on 4 vCPUs (AMD EPYC)."]}